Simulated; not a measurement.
{"formula": "Mg4Ta2O9", "space_group": "P-3c1", "property": "a calculation that gave no result", "of": "the electronic and static permittivities, Born charges and optical vibrations at Γ", "method": {"name": "the dielectric response, starting from the crystal as relaxed in r²SCANh", "program": "our DFT code", "in_general": "Perturbation theory gives the electronic permittivity and Born charges, without dispersion corrections. Where it can't take the ground state's functional, the crystal is relaxed in another. Harmonic vibrations give the ions' part. Against measurements, r²SCAN's electronic permittivity was typically 5% off (HSE06's 2%), at worst 31% high or 66% low, and the top frequency 3%. Across 120 crystals, r²SCAN's static permittivity was typically 4% off below 20, and 21% above. Our DFT code gives the electrons' response and force constants. A repeat uses VASP. Our own scripts take slopes where VASP gives only forces or Berry phases, impose symmetry and sum rules, find the modes, and apply Gonze and Lee's formulas."}, "notes": ["Its times may leave out other runs that it had begun."], "structure": {"cell": {"a": 5.145, "c": 13.995}, "sites": [["Mg", "4d", "1/3", "2/3", 0.0162], ["Mg", "4d", "1/3", "2/3", 0.3094], ["Ta", "4c", 0, 0, 0.1426], ["O", "6f", 0.2882, 0, 0.25], ["O", "12g", 0.0287, 0.3465, 0.9153]], "relaxed_in": "r²SCANh", "starting_structure": "a measured one from the Crystallography Open Database"}, "notes_on_the_results": {"notes": ["It was stopped before it finished."]}, "run_times": {"this_calculation": ["Our DFT code, r²SCANh DFPT Γ-point phonons with their ground state, unfinished (30 atoms, 36 k-points): 5.0 h on 16 vCPUs (AMD EPYC)."]}}